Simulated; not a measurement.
{"formula": "CoNi", "space_group": "Cm", "property": "relaxed structure and formation energy", "method": {"name": "r²SCAN", "program": "dft", "known_error": "On magnetic metals in our tests, it missed measured formation enthalpies by 0.08 eV per atom and volumes by 2% on average. Its competing phases and elements may have used any of our builds. Put on one zero, their energies agreed within 0.13 meV per atom in nine of ten, but about one magnetic run in fifty ended in another state."}, "notes": ["A learned potential took the relaxation's first steps, and DFT finished it. No distortion of lower symmetry was looked for, except any that an order of spins or orbitals brings, so the crystal may be unstable against one.", "The hull is built from a list of measured and predicted phases of these elements, in the same method. Most of those were relaxed by a learned potential and then loosely by DFT, which in a few left the potential's cell as it was.", "In our tests the cohesive energies of 22 transition metals missed by 0.4 eV per atom on average, and a compound carries its elements' errors in proportion.", "The states at the Fermi level are averaged over about 0.1 eV.", "A label such as Co1 counts that element's sites, in the structure's order.", "The formation energy is relative to ferromagnetic fcc Co (lower in r²SCAN than its usual form) and ferromagnetic fcc Ni.", "r²SCAN puts the magnetic metals Cr, Fe and Co too low in energy beside many of their compounds, so one that has been made can seem unstable, most of all where that element is among its competing phases. In our tests, the formation energies of CoSb, Co₂P, Zr₂Co, HfCo₂, FeGe, FeSi and Cr₃Si lay about 0.1 to 0.2 eV per atom above measured ones, but those of Pt's alloys with Cr or Fe (CrPt₃, FePt, FePt₃ and Fe₃Pt) lay about as far below.", "r²SCAN can give a metal moments that are too large, or that the real one lacks, and can choose the wrong order."], "values": {"formation_energy_eV_per_atom": 0.004, "energy_above_hull_meV_per_atom": 28, "cohesive_energy_eV_per_atom": 4.69, "band_gap_eV": 0.0, "states_at_fermi_level_per_eV_per_atom": 0.83, "unenhanced_sommerfeld_coefficient_mJ_per_K2_per_mol_of_atoms": 1.96, "density_g_per_cm3": 9.21, "volume_Å3_per_atom": 10.6, "magnetic_order": "ferromagnetic", "kind_of_order_is_decided_in_this_method": true, "net_moment_μB_per_formula_unit": 2.59, "dimensions_of_bonding": 3, "is_polar": true, "nearest_neighbours_Å": {"Co–Co": 2.44, "Ni–Ni": 2.45}, "neighbours": {"Co1": "5 Co (1 at 2.44, 2 at 2.45 and 2 at 2.47 Å) and 7 Ni (3 at 2.46 and 4 at 2.47 Å) [anticuboctahedron]", "Co2": "5 Co (1 at 2.44, 2 at 2.45 and 2 at 2.49 Å) and 7 Ni (2 at 2.46 and 5 at 2.47 Å) [anticuboctahedron]", "Co3": "6 Co (2 at 2.45, 2 at 2.47 and 2 at 2.49 Å) and 6 Ni (1 at 2.45, 1 at 2.46 and 4 at 2.47 Å) [anticuboctahedron]", "Ni1": "6 Ni (2 at 2.45, 2 at 2.47 and 2 at 2.49 Å) and 6 Co (1 at 2.45, 2 at 2.46 and 3 at 2.47 Å) [anticuboctahedron]", "Ni2": "5 Ni (3 at 2.45 and 2 at 2.49 Å) and 7 Co (1 at 2.46 and 6 at 2.47 Å) [anticuboctahedron]", "Ni3": "5 Ni (3 at 2.45 and 2 at 2.47 Å) and 7 Co (3 at 2.46 and 4 at 2.47 Å) [anticuboctahedron]"}, "lowest_mixture_of_other_formulas": [{"formula": "Co3Ni", "space_group": "P6_3/mmc", "share_of_atoms": 0.609, "formation_energy_eV_per_atom": -0.021, "structure_is_from": "the Materials Project"}, {"formula": "CoNi8", "space_group": "I4/mmm", "share_of_atoms": 0.391, "formation_energy_eV_per_atom": -0.007, "structure_is_from": "Alexandria"}], "energy_above_that_mixture_meV_per_atom": 19}, "measured": ["Measured on Co0.5Ni0.5 (alloy, fcc, Fm-3m): saturation moment per atom 1.173 μB (298 K).", "Measured on NiCo (Fm-3m): saturation moment per atom 1.2 μB (extrapolated to 0 K and infinite field, magnetic induction)."], "structure": {"cell": {"a": 9.128, "b": 2.45, "c": 5.879, "beta": 104.65}, "sites": [["Co", "2a", 0, 0, 0], ["Co", "2a", 0.0575, 0, 0.6164], ["Co", "2a", 0.3896, 0, 0.2806], ["Ni", "2a", 0.3342, 0, 0.6675], ["Ni", "2a", 0.666, 0, 0.3328], ["Ni", "2a", 0.7237, 0, 0.9486]], "relaxed_in": "r²SCAN", "before_relaxation": {"source": "a calculated one from the Alexandria database", "space_group": "Cm", "cell": {"a": 9.176, "b": 2.505, "c": 5.894, "beta": 104.88}, "sites": [["Co", "2a", 0, 0, 0], ["Co", "2a", 0.0551, 0, 0.6091], ["Co", "2a", 0.3904, 0, 0.277], ["Ni", "2a", 0.3353, 0, 0.6675], ["Ni", "2a", 0.667, 0, 0.3321], ["Ni", "2a", 0.7217, 0, 0.9436]]}}, "notes_on_the_results": {"notes": ["The crystal lies 28 meV per atom above another structure of this formula, one from our own calculations in space group Pmma. That structure has a formation energy of −0.024 eV per atom and 10.6 Å³ per atom, and is listed with 4 atoms in its primitive cell. On its own mesh of k-points, that structure's gap is zero in r²SCAN."]}, "run_times": {"relaxation_and_ground_state": ["The learned potential PET-OMat, first guess at the structure, which DFT may not use (6 atoms): 7 s on 4 vCPUs (Intel Xeon).", "r²SCAN single point, 27 runs (6 atoms): from 19 s (768 k-points, light settings) to 2.5 min (768 k-points, spin-polarised, light settings) on 4 vCPUs (Intel Xeon), summing to 33 min.", "r²SCAN single point, 27 runs (spin-polarised): from 10 s (6 atoms, 864 k-points, light settings) to 58 s (12 atoms, 900 k-points) on 16 vCPUs, summing to 14 min.", "r²SCAN relaxation, 6 runs (spin-polarised): from 13 s (6 atoms, 648 k-points, 2 steps) to 74 s (12 atoms, 405 k-points, 9 steps) on 16 vCPUs, summing to 5.0 min.", "r²SCAN single point with band energies, 2 runs (6 atoms, 1,536 k-points, spin-polarised): 24 s (bands at 437 k-points) and 24 s (bands at 436 k-points) on 16 vCPUs (AMD EPYC).", "Together these used 7.6 vCPU-hours."]}}